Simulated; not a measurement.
{"material": "amorphous SiO₂/largely crystalline HfO₂ with an oxide layer of 75% Al and 25% Ac", "family": "dipole layers between amorphous silica and largely crystalline hafnia", "design": {"dopant": "Ac", "codopant": "Al", "share": 75}, "added_cations_1e14_per_cm2": {"Ac": 1.81, "Al": 5.44}, "method": "Learned potentials made this structure. NEP89 quenched the two films, and PET-MAD relaxed them, and then, with every mass set to 25 u, melted the middle of the stack at 5000 K, held it at 3200 K for 4.5 ps, cooled it to 1400 K in 9 ps and then to 100 K, and relaxed it. r²SCAN at 500 eV (PAW, Γ point, dipole correction) then relaxed it for up to 12 steps, towards 0.12 eV/Å. Atoms tagged 0 stayed where the potentials put them, and those tagged 2 moved as one body. The undoped stacks' and crystalline oxides' values were calculated beforehand in the DFT code, with the same PAW files. A threshold shift is the vacuum step of a blank, which is the same stack with a layer of HfO₂, less this stack's.", "check_against_measurements": "This method missed its check: for six elements, differences between mean shifts were 0.32 V off, where 0.25 was allowed and predicting no change gives 0.44. That supports a large change's direction, and not its size. The other quantities are unchecked. No measured shift was compared for Ac. Measured with Al alone, in other stacks: +40 mV for each 10¹⁴/cm² (Suarez-Segovia et al., IEEE Electron Device Letters), and +0.12 V for 0.56 nm of its oxide (Zheng et al., IEEE Transactions on Electron Devices, 2022).", "limits": "There is no silicon channel, gate metal or fixed charge, and the layer was put at the interface by hand. The potentials have no explicit long-range electrostatics. PET-MAD's energies favour large dipoles more than r²SCAN's do, so it probably exaggerates differences between layers. The slab's free faces can set its gap. The melt's height is fixed by an assumed volume for each oxide, which the added thickness mostly repeats.", "note": "This is one small glass. Its step scatters from glass to glass by 0.6 to 1.2 V, depending on the layer, so only the mean of many is a prediction. A state's shares are as the DFT code divides it among the atoms, and another division would give other shares.", "zero_of_the_shifts": "The blank only adds HfO₂ to HfO₂, which should shift nothing, yet its vacuum step lies 0.26 ± 0.05 V from that of the stack with no layer, for an unknown cause. So the zero of these shifts is unsure by about that much, and those from the blank were mostly more negative than the measured ones. This layer's mean shift is negative from the blank and positive from the stack with no layer, so the calculation doesn't show which way it moves a threshold.", "threshold_shift_of_all_cells_V": {"mean": -0.082, "standard_error": 0.082, "cells": 128, "mean_from_the_stack_with_no_layer": 0.183}, "r2SCAN": {"vacuum_step_hafnia_less_silica_eV": -0.446, "slab_gap_eV": 3.514, "highest_filled_state_shares": {"Si": 0.0, "O": 0.94, "Hf": 0.01, "Al": 0.03, "Ac": 0.02}, "lowest_empty_state_shares": {"Si": 0.08, "O": 0.59, "Hf": 0.09, "Al": 0.06, "Ac": 0.19}, "threshold_shift_V": -0.95, "largest_force_left_eV_per_angstrom": 0.157, "dopants": {"Ac": {"effective_coordination_number": 5.5, "oxygen_bond_angstrom": 2.533, "share_of_its_oxygens_on_Si": 0.54, "share_of_its_oxygens_on_Hf": 0.38}, "Al": {"effective_coordination_number": 3.89, "oxygen_bond_angstrom": 1.771, "share_of_its_oxygens_on_Si": 0.32, "share_of_its_oxygens_on_Hf": 0.47}}, "Si_O_Si_bridges": 44, "oxygens_on_one_Si": 8, "O_O_bonds": 0}, "structure_from_the_learned_potentials": {"cell_angstrom": [10.5, 10.5, 29.0], "elements": "Si O O Si O O O O O O O O O O Si O O O O Si O Si O Si O O O Si O O Si O Si Si O O O O O Si O O Si Si Si Si Si O O O O O O Si Si O O O Si Si Si Si O O O O O O Si Si O O O O Hf O O Hf Hf O O Hf O O O O O Hf Hf O O Hf Hf O O Hf O O O O O Hf O O O Hf Hf Hf O O Hf O O O Hf O O O O O O O O Hf O Hf Hf Hf Hf O O O O O O O O Hf Hf Hf Hf O O O Al O O O Al O O Al Ac O O Al O O O Al O Al O Ac", "tags": "10011111001101001000000010101101100110010001010000011001001111001111100122122122222111111222112121112121222112121222112211221121211122121222111111111111111111111111", "positions_angstrom": [[5.94, 5.606, 10.026], [6.033, 1.217, 6.495], [3.886, 8.082, 8.811], [2.451, 4.466, 13.298], [1.091, 1.415, 12.381], [0.02, 7.086, 11.869], [10.09, 0.54, 10.122], [6.427, 4.132, 10.546], [4.447, 2.524, 8.222], [1.002, 2.716, 5.458], [3.074, 3.084, 12.712], [8.189, 2.828, 12.057], [8.086, 0.843, 8.181], [1.381, 7.838, 9.856], [3.244, 1.565, 8.751], [6.092, 9.52, 8.027], [1.332, 4.831, 12.181], [9.304, 9.105, 8.23], [6.905, 5.936, 6.224], [1.547, 9.244, 6.062], [5.449, 5.414, 8.474], [9.769, 4.477, 8.691], [0.288, 3.91, 7.591], [2.596, 6.413, 6.185], [6.755, 1.55, 10.412], [10.462, 9.365, 5.783], [7.942, 9.715, 10.355], [6.982, 0.121, 7.197], [3.662, 5.523, 13.296], [4.641, 6.083, 10.935], [2.14, 1.703, 6.073], [9.23, 5.113, 12.633], [4.073, 6.718, 12.309], [4.805, 9.402, 8.998], [7.857, 9.764, 6.129], [8.738, 3.34, 9.431], [2.728, 7.592, 12.056], [8.753, 5.523, 8.001], [1.642, 5.239, 5.587], [2.75, 1.72, 11.901], [5.622, 3.816, 6.322], [9.032, 7.354, 6.166], [8.516, 5.862, 6.437], [7.999, 10.418, 13.621], [4.952, 2.414, 6.671], [0.045, 0.315, 11.675], [9.152, 8.893, 6.594], [4.192, 6.049, 6.165], [2.104, 0.169, 5.521], [2.278, 7.878, 5.48], [9.487, 4.816, 5.576], [2.75, 1.882, 10.274], [0.922, 9.488, 11.824], [5.515, 5.344, 6.838], [2.284, 7.912, 8.562], [5.342, 9.68, 10.498], [2.138, 6.531, 7.74], [2.01, 1.713, 7.709], [8.91, 10.338, 9.198], [1.317, 7.999, 11.44], [10.481, 5.454, 11.628], [7.584, 2.993, 10.575], [3.814, 0.082, 8.589], [1.738, 9.137, 7.665], [10.421, 5.142, 10.042], [9.347, 0.278, 12.746], [7.084, 6.658, 10.417], [3.7, 0.634, 12.502], [6.648, 0.027, 10.952], [0.465, 4.179, 6.0], [3.65, 2.209, 5.723], [5.153, 7.578, 13.191], [7.361, 10.126, 23.475], [2.113, 3.115, 23.493], [7.852, 8.478, 19.372], [2.113, 10.12, 23.481], [4.556, 6.612, 23.542], [2.08, 8.467, 19.352], [5.986, 3.115, 22.001], [9.8, 3.119, 23.539], [7.36, 3.122, 23.469], [0.74, 10.12, 22.009], [9.802, 6.622, 23.533], [8.818, 10.314, 19.229], [8.259, 8.926, 14.205], [8.777, 8.702, 17.282], [0.907, 3.181, 19.904], [4.808, 2.919, 18.161], [7.728, 5.012, 19.373], [2.113, 6.622, 23.491], [4.557, 3.11, 23.537], [0.742, 3.122, 22.018], [2.263, 4.708, 19.39], [8.767, 3.168, 19.649], [10.126, 4.87, 21.723], [4.882, 10.006, 18.458], [2.149, 8.368, 21.529], [0.938, 10.12, 19.934], [6.293, 10.129, 19.903], [3.422, 2.928, 19.603], [7.397, 8.37, 21.524], [7.334, 8.211, 16.014], [10.124, 8.371, 21.717], [6.166, 6.523, 19.802], [2.152, 4.872, 21.536], [8.655, 8.37, 23.106], [3.405, 1.363, 23.114], [7.575, 1.479, 19.339], [1.515, 4.019, 17.531], [7.399, 4.878, 21.52], [2.248, 1.226, 19.415], [4.556, 10.112, 23.539], [6.382, 8.436, 17.943], [9.802, 10.12, 23.532], [8.652, 1.37, 23.103], [7.396, 1.371, 21.517], [4.132, 3.243, 16.316], [8.733, 6.724, 19.478], [10.125, 1.373, 21.719], [4.869, 1.363, 21.718], [3.468, 10.082, 19.837], [6.588, 5.032, 17.57], [4.874, 4.866, 21.726], [3.405, 8.362, 23.115], [6.231, 3.188, 19.751], [5.151, 6.603, 17.98], [8.652, 4.87, 23.106], [10.2, 10.193, 17.55], [5.987, 10.116, 22.007], [0.791, 1.398, 17.988], [6.122, 1.278, 17.929], [1.446, 6.553, 19.744], [2.149, 1.375, 21.529], [4.873, 8.364, 21.724], [8.757, 1.871, 17.37], [7.362, 6.621, 23.485], [1.126, 8.906, 17.679], [0.743, 6.621, 22.014], [5.992, 6.616, 22.012], [3.408, 4.863, 23.119], [10.201, 3.147, 18.207], [5.926, 9.446, 15.32], [7.852, 6.426, 15.242], [5.314, 7.052, 16.013], [8.775, 3.597, 13.486], [7.908, 3.653, 15.09], [2.103, 1.815, 15.268], [3.357, 9.343, 14.942], [0.646, 1.368, 14.498], [1.858, 4.434, 14.761], [7.554, 1.044, 14.652], [4.653, 8.242, 14.871], [7.664, 7.152, 12.61], [9.086, 4.707, 17.53], [9.957, 2.63, 14.361], [7.86, 4.978, 16.264], [3.959, 5.087, 18.425], [6.759, 10.297, 12.551], [10.087, 0.456, 15.597], [2.395, 3.418, 16.06], [3.834, 8.121, 18.33], [8.717, 1.94, 15.591], [3.675, 1.071, 17.847], [4.376, 0.879, 14.778]]}, "structure_after_r2SCAN": {"cell_angstrom": [10.5, 10.5, 29.0], "elements": "Si O O Si O O O O O O O O O O Si O O O O Si O Si O Si O O O Si O O Si O Si Si O O O O O Si O O Si Si Si Si Si O O O O O O Si Si O O O Si Si Si Si O O O O O O Si Si O O O O Hf O O Hf Hf O O Hf O O O O O Hf Hf O O Hf Hf O O Hf O O O O O Hf O O O Hf Hf Hf O O Hf O O O Hf O O O O O O O O Hf O Hf Hf Hf Hf O O O O O O O O Hf Hf Hf Hf O O O Al O O O Al O O Al Ac O O Al O O O Al O Al O Ac", "tags": "10011111001101001000000010101101100110010001010000011001001111001111100122122122222111111222112121112121222112121222112211221121211122121222111111111111111111111111", "positions_angstrom": [[6.042, 5.662, 9.966], [6.033, 1.217, 6.495], [3.886, 8.082, 8.811], [2.746, 4.485, 13.073], [1.221, 1.373, 12.315], [0.216, 7.003, 11.912], [10.206, 0.494, 10.027], [6.433, 4.181, 10.547], [4.447, 2.524, 8.222], [1.002, 2.716, 5.458], [3.328, 3.055, 12.568], [8.154, 2.781, 11.997], [8.086, 0.843, 8.181], [1.434, 7.845, 9.886], [3.244, 1.565, 8.751], [6.092, 9.52, 8.027], [1.687, 4.837, 11.888], [9.304, 9.105, 8.23], [6.905, 5.936, 6.224], [1.547, 9.244, 6.062], [5.449, 5.414, 8.474], [9.769, 4.477, 8.691], [0.288, 3.91, 7.591], [2.596, 6.413, 6.185], [6.677, 1.603, 10.294], [10.462, 9.365, 5.783], [7.958, 9.806, 10.369], [6.982, 0.121, 7.197], [3.966, 5.53, 13.114], [4.81, 6.294, 10.837], [2.14, 1.703, 6.073], [9.538, 4.926, 12.504], [4.282, 6.849, 12.252], [4.805, 9.402, 8.998], [7.857, 9.764, 6.129], [8.742, 3.355, 9.421], [2.89, 7.667, 12.059], [8.753, 5.523, 8.001], [1.642, 5.239, 5.587], [2.875, 1.694, 11.818], [5.622, 3.816, 6.322], [9.032, 7.354, 6.166], [8.516, 5.862, 6.437], [8.063, 10.453, 13.43], [4.952, 2.414, 6.671], [0.146, 0.302, 11.587], [9.152, 8.893, 6.594], [4.192, 6.049, 6.165], [2.104, 0.169, 5.521], [2.278, 7.878, 5.48], [9.487, 4.816, 5.576], [2.712, 1.927, 10.22], [0.95, 9.452, 11.846], [5.515, 5.344, 6.838], [2.284, 7.912, 8.562], [5.37, 9.664, 10.482], [2.138, 6.531, 7.74], [2.01, 1.713, 7.709], [8.934, 10.351, 9.188], [1.449, 7.991, 11.477], [10.746, 5.395, 11.536], [7.55, 3.006, 10.528], [3.814, 0.082, 8.589], [1.738, 9.137, 7.665], [10.518, 5.159, 9.959], [9.378, 0.323, 12.554], [7.282, 6.62, 10.266], [3.813, 0.558, 12.301], [6.62, 0.099, 10.9], [0.465, 4.179, 6.0], [3.65, 2.209, 5.723], [5.391, 7.675, 13.109], [7.821, 10.053, 23.089], [2.573, 3.042, 23.106], [8.356, 8.414, 19.074], [2.573, 10.046, 23.094], [5.016, 6.538, 23.155], [2.568, 8.39, 18.94], [6.446, 3.042, 21.615], [10.26, 3.045, 23.152], [7.82, 3.049, 23.082], [1.2, 10.047, 21.622], [10.262, 6.549, 23.146], [9.302, 10.247, 18.956], [8.224, 8.912, 13.905], [9.193, 8.695, 16.953], [1.371, 3.113, 19.546], [5.267, 2.911, 17.772], [8.172, 4.915, 19.043], [2.573, 6.549, 23.105], [5.017, 3.036, 23.15], [1.202, 3.048, 21.631], [2.688, 4.656, 19.033], [9.231, 3.099, 19.366], [10.586, 4.796, 21.337], [5.406, 9.945, 17.922], [2.609, 8.294, 21.143], [1.404, 10.049, 19.51], [6.744, 10.079, 19.478], [3.88, 2.861, 19.205], [7.857, 8.296, 21.138], [7.687, 8.187, 15.808], [10.584, 8.298, 21.331], [6.589, 6.368, 19.485], [2.612, 4.799, 21.15], [9.115, 8.297, 22.72], [3.865, 1.289, 22.728], [8.012, 1.411, 18.987], [1.887, 4.025, 17.212], [7.859, 4.804, 21.134], [2.758, 1.152, 19.004], [5.016, 10.039, 23.153], [6.876, 8.224, 17.725], [10.262, 10.047, 23.146], [9.112, 1.297, 22.717], [7.856, 1.297, 21.131], [4.485, 3.286, 15.956], [9.18, 6.638, 19.143], [10.585, 1.3, 21.333], [5.329, 1.29, 21.331], [3.947, 10.011, 19.325], [6.964, 4.889, 17.262], [5.334, 4.793, 21.34], [3.865, 8.288, 22.728], [6.682, 3.119, 19.396], [5.586, 6.498, 17.689], [9.112, 4.796, 22.72], [10.68, 10.109, 17.323], [6.447, 10.042, 21.62], [1.257, 1.352, 17.62], [6.584, 1.275, 17.543], [1.899, 6.497, 19.387], [2.609, 1.301, 21.143], [5.333, 8.29, 21.337], [9.185, 1.78, 17.149], [7.822, 6.548, 23.099], [1.553, 8.764, 17.301], [1.203, 6.547, 21.628], [6.452, 6.543, 21.625], [3.868, 4.79, 22.733], [10.635, 3.078, 17.905], [6.058, 9.492, 15.645], [8.262, 6.4, 15.053], [5.742, 6.978, 15.718], [8.986, 3.469, 13.332], [8.156, 3.563, 14.899], [2.402, 1.864, 15.002], [3.621, 9.352, 14.758], [0.952, 1.335, 14.308], [2.095, 4.483, 14.507], [7.766, 0.947, 14.627], [4.906, 8.266, 14.834], [7.898, 6.946, 12.489], [9.487, 4.618, 17.228], [10.201, 2.535, 14.169], [8.244, 4.912, 16.003], [4.372, 5.014, 18.086], [6.711, 10.552, 12.513], [10.431, 0.35, 15.347], [2.742, 3.454, 15.751], [4.29, 8.026, 17.904], [9.037, 1.818, 15.41], [4.15, 1.044, 17.39], [4.694, 0.915, 14.582]]}, "run_times": ["melt and quench of 2 cells with the learned potential PET-MAD, 64 runs (164 atoms): 2,962 to 7,570 s each on 4 vCPUs (AMD EPYC).", "r²SCAN relaxation, 128 runs (164 atoms): 256 to 1,338 s each on 16 vCPUs (AMD EPYC, Intel Xeon).", "HSE06 single point, 4 runs (164 atoms): 573 to 1,251 s each on 16 vCPUs (AMD EPYC, Intel Xeon)."]}